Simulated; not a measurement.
{"formula": "CrHf2S4", "space_group": "C2/m", "property": "orbital make-up of the electronic states", "method": {"name": "r²SCAN, with Löwdin's projections of the states", "program": "our DFT code", "known_error": "In our tests on 61 crystals, our DFT code and VASP agreed within 0.05 eV on a centre and 1 point on a share nine times in ten, but another choice of orbitals often changes a share by 10 to 60% of itself, and typically moves a centre by 0.1 eV, or by 0.3 for an early metal's d and 0.7 for a metal's p."}, "notes": ["Our DFT code projects the states on free atoms' orbitals, made orthogonal by Löwdin's method, and our own script averages over energy, so counts and shares are approximate.", "A shell's centre is the mean energy of the middle 80% of its filled states, over all its element's atoms, and its marks are the means around their 10% and 90% points. Its count includes its share of the bonds, so a formally empty shell has one too.", "Energies are from the Fermi level, and states are counted down to −17 eV. A shell may have gaps between its marks, so its centre is a mean and needn't be a level. Weight in a distant band can pull a mark far out, and the centre too.", "Densities of states are of both spins, and are converged to about 5%, except beside narrow peaks and in dips. Those at the Fermi level are averaged over about 0.1 eV, so beside a steep edge they take in its tail.", "The rest of the states lies in shells that aren't named, such as most elements' outer s, or in no orbital, as between the atoms. Most metals' empty p shells aren't projected on, so their neighbours' counts and shares take in part of that weight.", "These states are calculated without spin–orbit coupling, which would split Hf 5d.", "The remaining notes are on the crystal's structure and ground state.", "Without a U, r²SCAN can turn an insulating sulfide or selenide with moments into a metal, as r²SCAN did GaV₄S₈ in our tests, though most such metals had no gap in HSE06 either.", "r²SCAN can give a metal moments that are too large, or that the real one lacks, and can choose the wrong order.", "r²SCAN puts the magnetic metals Cr, Fe and Co too low in energy beside many of their compounds, so this crystal's energy above the hull may be too high."], "values": {"filled_shells": {"Cr 3d": {"electrons_per_atom": 4.9, "centre_eV": -2.34, "lower_mark_eV": -5.6, "upper_mark_eV": -0.7}, "Hf 5d": {"electrons_per_atom": 2.9, "centre_eV": null, "lower_mark_eV": null, "upper_mark_eV": -0.6}, "S 3p": {"electrons_per_atom": 4.6, "centre_eV": -4.89, "lower_mark_eV": -6.7, "upper_mark_eV": -3.1}}, "states_at_the_fermi_level_per_eV_per_atom": 0.3, "mean_states_per_eV_per_atom_in_ranges_from_the_fermi_level": {"−1.5 to 0 eV": 0.3, "−0.3 to 0 eV": 0.22, "0 to 0.3 eV": 0.36, "0 to 1.5 eV": 0.48}, "shares_at_the_fermi_level_percent": {"Hf 5d": 55, "Cr 3d": 20, "S 3p": 16, "the rest": 9}, "states_at_the_fermi_level_per_eV_per_atom_of_its_element": {"Cr 3d": 0.41, "Hf 5d": 0.58, "S 3p": 0.087}}, "structure": {"cell": {"a": 13.626, "b": 3.556, "c": 6.157, "beta": 116.59}, "sites": [["Cr", "2a", 0, 0, 0], ["Hf", "4i", 0.2575, 0, 0.2537], ["S", "4i", 0.1223, 0, 0.7983], ["S", "4i", 0.3738, 0, 0.7131]], "relaxed_in": "r²SCAN", "starting_structure": "a guess, made by putting other elements into a known structure and scaling its cell"}, "ground_state": {"method": "r²SCAN", "program": "our DFT code", "energy_above_hull_meV_per_atom": 27, "magnetic_order": "antiferromagnetic"}, "notes_on_the_results": {"notes": ["Part of Hf 5d lies far down, among the s bands, which pull its lower mark down to −12.1 eV, and can pull its centre too, which comes out at −4.64 eV, so neither is given as a value.", "Within 1.5 eV of the Fermi level the density of states, per eV and atom and averaged over about 0.1 eV, is highest (0.55) at −0.85 eV. It stays above half of that from −1.08 to −0.38 eV. Within 1.5 eV of the Fermi level it is lowest (0.031) at −1.30 eV."]}, "run_times": {"this_property": ["Our DFT code, r²SCAN single point with density of states (14 atoms, 180 k-points, 1,188-point k-mesh for the density of states, spin-polarised): 2.3 min on 16 vCPUs (AMD EPYC)."]}}